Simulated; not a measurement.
{"formula": "Sr2TmTaO6", "space_group": "P2_1/c", "property": "phonon spectrum", "method": {"name": "harmonic phonons by finite displacements in r²SCAN", "program": "Our DFT code for the forces and phonopy 4.13 for the interpolation, with our own scripts for the force constants and sums", "known_error": "In our tests of r²SCAN on insulators without moments, the highest optical frequency at Γ, without any longitudinal shift, was typically 1.3% from the measured one (91 crystals) and the entropy at 298 K 1.2% (62), with nine in ten within about 6 and 4%, but one soft polar mode was 30% too low."}, "notes": ["The force constants are from frozen waves at 8 distinct wavevectors, on a superlattice that is at least 11 Å across.", "The LO–TO splitting is from Born charges and ε∞ found by perturbation theory in our DFT code with r²SCAN.", "The sums over the modes are given whether or not the crystal survives to each temperature, and leave out anharmonicity and thermal expansion.", "The sums also lack the part of the 4f electrons that are held in the core.", "An instability between the calculated wavevectors could be missed, as could a weak one to a uniform strain.", "The Debye temperature is that of a Debye spectrum with the same mean frequency, and can lie far from the usual one, which rests on the sound waves.", "The dispersion's lines are in the reciprocal axes of the conventional cell, and run from Γ up to the wave that doubles the primitive cell. A point with * is interpolated, which is least sure for the lowest branches, and can make a real mode imaginary. At ζ = 0 the longitudinal modes have their shift for that direction.", "Wavevectors q are in the reciprocal axes of the conventional cell.", "Our tests of these vibrations against measurement had no crystal with a partly filled 4f shell in the core.", "The values leave out spin–orbit coupling.", "The remaining notes are on the crystal's structure and ground state.", "Tm is calculated as trivalent, with its 4f electrons held in the core, so their moment and levels are left out. Its PAW file is pslibrary's, regenerated with an added f projector that was set by agreement with VASP.", "Tm's empty 4f level may really lie below the conduction band, and narrow the gap.", "The gap in r²SCAN is usually too narrow, unless a real 4f level lies inside it.", "The ground state's values with spin–orbit coupling are our DFT code's without it, plus the changes that VASP finds in r²SCAN, since our DFT code can't add it with our PAW files that hold 4f electrons in the core."], "caution": "The crystal's structure or ground state is in some doubt; see the notes after the results.", "values": {"has_imaginary_modes": false, "highest_frequency_cm-1": 815, "optical_frequencies_at_gamma_cm-1": [84, 91, 94, 97, 100, 110, 110, 112, 118, 124, 130, 136, 138, 141, 146, 150, 159, 162, 175, 178, 179, 185, 186, 194, 225, 232, 232, 234, 243, 257, 262, 282, 283, 284, 295, 310, 346, 346, 360, 377, 408, 421, 427, 432, 453, 515, 522, 525, 534, 535, 542, 586, 587, 592, 726, 799, 815], "frequencies_at_zone_boundary_cm-1": {"q = (0, 0, 1/2)": [59, 59, 61, 61, 97, 97, 106, 106, 111, 111, 119, 119, 122, 122, 136, 136, 152, 152, 160, 160, 166, 166, 170, 170, 198, 198, 206, 206, 237, 237, 240, 240, 267, 267, 284, 284, 297, 297, 323, 323, 389, 389, 410, 410, 424, 424, 438, 438, 521, 521, 539, 539, 564, 564, 589, 589, 720, 720, 805, 805], "q = (1/2, 1/2, 1/2)": [65, 65, 79, 79, 95, 95, 99, 99, 101, 101, 110, 110, 110, 110, 118, 118, 144, 144, 164, 164, 178, 178, 187, 187, 197, 197, 227, 227, 237, 237, 252, 252, 281, 281, 299, 299, 338, 338, 349, 349, 350, 350, 381, 381, 434, 434, 453, 453, 519, 519, 525, 525, 531, 531, 592, 592, 725, 725, 799, 799], "q = (1/2, 0, 0)": [70, 75, 78, 81, 85, 87, 94, 97, 99, 104, 107, 108, 133, 135, 150, 150, 153, 162, 164, 166, 174, 174, 177, 178, 185, 189, 207, 212, 214, 216, 251, 256, 258, 268, 287, 301, 310, 325, 336, 351, 366, 366, 391, 402, 438, 440, 450, 452, 543, 544, 551, 554, 566, 567, 573, 576, 736, 738, 792, 793], "q = (0, 1/2, 1/2)": [72, 72, 80, 80, 89, 89, 90, 90, 105, 105, 107, 107, 145, 145, 151, 151, 166, 166, 169, 169, 173, 173, 183, 183, 193, 193, 205, 205, 232, 232, 250, 250, 255, 255, 296, 296, 325, 325, 349, 349, 376, 376, 396, 396, 421, 421, 439, 439, 547, 547, 554, 554, 570, 570, 576, 576, 738, 738, 791, 791], "q = (1/2, 0, 1/2)": [73, 73, 78, 78, 91, 91, 96, 96, 102, 102, 114, 114, 130, 130, 140, 140, 146, 146, 160, 160, 175, 175, 183, 183, 189, 189, 199, 199, 239, 239, 252, 252, 270, 270, 288, 288, 320, 320, 331, 331, 373, 373, 389, 389, 444, 444, 450, 450, 528, 528, 544, 544, 568, 568, 578, 578, 730, 730, 797, 797], "q = (0, 1/2, 0)": [79, 79, 82, 82, 88, 88, 93, 93, 102, 102, 119, 119, 124, 124, 143, 143, 147, 147, 173, 173, 174, 174, 186, 186, 195, 195, 215, 215, 234, 234, 256, 256, 282, 282, 298, 298, 306, 306, 329, 329, 379, 379, 401, 401, 418, 418, 442, 442, 527, 527, 552, 552, 571, 571, 578, 578, 731, 731, 796, 796], "q = (1/2, 1/2, 0)": [82, 82, 84, 84, 92, 92, 94, 94, 103, 103, 104, 104, 112, 112, 116, 116, 160, 160, 169, 169, 178, 178, 181, 181, 203, 203, 212, 212, 249, 249, 264, 264, 289, 289, 299, 299, 326, 326, 343, 343, 360, 360, 374, 374, 442, 442, 446, 446, 520, 520, 527, 527, 564, 564, 580, 580, 731, 731, 794, 794]}, "dispersion_cm-1": {"(ζ, 0, 0)": {"ζ = 0": [0, 0, 0, 84, 93, 94, 97, 100, 109, 110, 112, 118, 128, 130, 135, 138, 144, 146, 150, 159, 162, 175, 179, 185, 186, 194, 208, 225, 232, 232, 234, 256, 257, 262, 283, 284, 290, 302, 346, 346, 360, 377, 408, 421, 424, 427, 432, 453, 515, 522, 525, 535, 538, 586, 587, 592, 707, 726, 799, 815], "ζ = 1/4*": [48, 55, 80, 84, 92, 95, 96, 102, 103, 106, 117, 121, 124, 126, 131, 141, 141, 155, 156, 159, 162, 173, 176, 188, 195, 206, 206, 209, 224, 234, 240, 259, 266, 267, 283, 297, 307, 308, 318, 334, 370, 380, 393, 410, 431, 441, 441, 449, 527, 531, 538, 545, 556, 579, 581, 586, 718, 727, 797, 807], "ζ = 1/2": [70, 75, 78, 81, 85, 87, 94, 97, 99, 104, 107, 108, 133, 135, 150, 150, 153, 162, 164, 166, 174, 174, 177, 178, 185, 189, 207, 212, 214, 216, 251, 256, 258, 268, 287, 301, 310, 325, 336, 351, 366, 366, 391, 402, 438, 440, 450, 452, 543, 544, 551, 554, 566, 567, 573, 576, 736, 738, 792, 793]}, "(0, ζ, 0)": {"ζ = 0": [0, 0, 0, 84, 91, 94, 100, 100, 110, 110, 112, 118, 124, 130, 138, 141, 143, 146, 150, 159, 167, 175, 178, 179, 185, 192, 208, 226, 232, 232, 234, 243, 262, 282, 283, 284, 295, 310, 346, 346, 358, 377, 394, 408, 421, 427, 435, 453, 515, 522, 534, 534, 542, 586, 587, 592, 705, 726, 799, 815], "ζ = 1/4*": [46, 48, 75, 87, 90, 94, 96, 102, 104, 111, 113, 115, 124, 124, 128, 133, 150, 156, 159, 166, 170, 177, 181, 183, 193, 195, 206, 228, 231, 239, 245, 259, 261, 272, 289, 294, 308, 313, 331, 346, 350, 384, 402, 411, 413, 421, 438, 449, 523, 530, 538, 539, 548, 582, 585, 589, 714, 729, 794, 810], "ζ = 1/2": [79, 79, 82, 82, 88, 88, 93, 93, 102, 102, 119, 119, 124, 124, 143, 143, 147, 147, 173, 173, 174, 174, 186, 186, 195, 195, 215, 215, 234, 234, 256, 256, 282, 282, 298, 298, 306, 306, 329, 329, 379, 379, 401, 401, 418, 418, 442, 442, 527, 527, 552, 552, 571, 571, 578, 578, 731, 731, 796, 796]}, "(0, 0, ζ)": {"ζ = 0": [0, 0, 0, 84, 91, 95, 97, 100, 109, 110, 112, 118, 130, 135, 136, 138, 141, 146, 150, 159, 162, 175, 178, 185, 186, 194, 211, 225, 232, 234, 237, 249, 257, 262, 283, 284, 293, 308, 346, 346, 360, 377, 408, 411, 421, 427, 432, 453, 516, 522, 525, 535, 542, 586, 587, 592, 707, 726, 799, 815], "ζ = 1/4*": [32, 33, 61, 78, 81, 96, 97, 101, 108, 113, 120, 126, 128, 130, 136, 140, 142, 145, 151, 159, 162, 168, 179, 182, 192, 196, 205, 222, 230, 235, 241, 245, 262, 263, 276, 288, 297, 306, 321, 345, 370, 390, 404, 415, 422, 426, 430, 449, 517, 524, 534, 539, 541, 581, 588, 591, 712, 724, 800, 812], "ζ = 1/2": [59, 59, 61, 61, 97, 97, 106, 106, 111, 111, 119, 119, 122, 122, 136, 136, 152, 152, 160, 160, 166, 166, 170, 170, 198, 198, 206, 206, 237, 237, 240, 240, 267, 267, 284, 284, 297, 297, 323, 323, 389, 389, 410, 410, 424, 424, 438, 438, 521, 521, 539, 539, 564, 564, 589, 589, 720, 720, 805, 805]}}, "density_of_states": {"bin_width_cm-1": 50, "percent_of_modes": [0, 12, 15, 15, 8, 9, 7, 6, 7, 1, 7, 6, 0, 0, 3, 2, 1]}, "mean_frequency_cm-1": 299, "mean_frequency_by_element_cm-1": {"Sr": 130, "Tm": 151, "Ta": 182, "O": 400}, "debye_temperature_of_the_mean_frequency_K": 574, "widest_gap_cm-1": 112, "branch_groups": [{"branches": 48, "range_cm-1": [0, 453], "kinetic_energy_percent": {"O": 50, "Sr": 25, "Tm": 12, "Ta": 12}}, {"branches": 8, "range_cm-1": [515, 593], "kinetic_energy_percent": {"O": 99}}, {"branches": 2, "range_cm-1": [705, 738], "kinetic_energy_percent": {"O": 96}}, {"branches": 2, "range_cm-1": [791, 815], "kinetic_energy_percent": {"O": 99}}], "zero_point_energy_meV_per_atom": 55.6, "vibrational_free_energy_meV_per_atom": {"50 K": 55, "100 K": 53, "200 K": 41, "298 K": 20, "600 K": -82, "1000 K": -274}, "vibrational_entropy_J_per_K_mol_atoms": {"50 K": 1.9, "100 K": 7.0, "200 K": 16.5, "298 K": 24.1, "600 K": 39.6, "1000 K": 51.9}, "isochoric_heat_capacity_J_per_K_mol_atoms": {"50 K": 4.4, "100 K": 10.4, "200 K": 17.2, "298 K": 20.4, "600 K": 23.5, "1000 K": 24.4}, "isochoric_specific_heat_at_298_K_J_per_g_K": 0.328, "mean_on_site_force_constant_N_per_m": {"Sr": 107, "Tm": 278, "Ta": 482, "O": 183}, "rms_displacement_along_one_axis_at_298_K_Å": {"Sr": 0.086, "Tm": 0.06, "Ta": 0.055, "O": 0.089}, "rms_displacement_along_one_axis_at_0_K_Å": {"Sr": 0.041, "Tm": 0.028, "Ta": 0.026, "O": 0.059}, "rms_displacement_by_axis_at_298_K_Å": {"Sr": {"a": 0.084, "b": 0.088, "c": 0.085}, "Tm": {"a": 0.06, "b": 0.059, "c": 0.06}, "Ta": {"a": 0.054, "b": 0.055, "c": 0.054}, "O": {"a": 0.087, "b": 0.091, "c": 0.089}}}, "structure": {"cell": {"a": 5.78, "b": 5.832, "c": 10.015, "beta": 125.1}, "sites": [["Sr", "4e", 0.2569, 0.0323, 0.7498], ["Tm", "2a", 0, 0, 0], ["Ta", "2d", 0.5, 0, 0.5], ["O", "4e", 0.188, 0.0195, 0.263], ["O", "4e", 0.2655, 0.7021, 0.0384], ["O", "4e", 0.3409, 0.2262, 0.0409]], "relaxed_in": "r²SCAN", "starting_structure": "a measured one from the Crystallography Open Database"}, "ground_state": {"method": "r²SCAN", "program": "our DFT code", "energy_above_hull_meV_per_atom": 0, "magnetic_order_without_4f_moments": "none"}, "notes_on_the_results": {"notes": ["The optical frequencies at Γ are without the shift of the longitudinal modes, which takes none above the highest.", "The zone's boundary is listed only where a wave doubles the cell. The softest mode there has 31% of its kinetic energy on Tm, 28% on Sr, 27% on Ta and 13% on O.", "The remaining notes are on the crystal's structure and ground state.", "Learned potentials relaxed some other structures of this formula and put them higher, and DFT didn't calculate them, so one may still be lower."]}, "run_times": {"this_property": ["Our DFT code, r²SCAN single point, 37 runs (20 atoms, 32 k-points): 18 to 25 s each on 4 vCPUs (AMD EPYC), summing to 14 min.", "Our DFT code, r²SCAN single point, 108 runs (40 atoms, 16 k-points): 11 to 21 s each on 16 vCPUs (AMD EPYC), summing to 28 min.", "Our DFT code, r²SCAN DFPT permittivity and Born charges with their ground state (20 atoms, 36 k-points, 144-point k-mesh for the field's response in a reduced basis): 2.5 min on 16 vCPUs (AMD EPYC).", "phonopy, phonon spectrum and thermal properties from given force constants (20 atoms): 6 s on 4 vCPUs (AMD EPYC).", "phonopy, phonon density of states from given force constants (20 atoms): 4 s on 4 vCPUs (AMD EPYC).", "phonopy, phonon dispersion from given force constants (20 atoms): 2 s on 4 vCPUs (AMD EPYC).", "Together these used 9.1 vCPU-hours."]}}